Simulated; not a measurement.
{"formula": "Ti3RhN", "space_group": "Cmcm", "property": "optical response and colour of a metal", "method": {"name": "r²SCAN", "program": "dft", "known_error": "In our tests on 21 metals, its reflectance near 633 nm missed the measured one by 4 percentage points in the median, but by 19 to 28 in copper, TiN and AuAl₂, and in an earlier test by 38 in VN."}, "notes": ["The spectrum is that of independent particles, without local fields or spin–orbit coupling. The free electrons' damping isn't calculated, but taken as 0.1 eV. The transitions between bands are smeared by 0.1 eV, and their lifetimes, which would smooth peaks and dips, are left out.", "A reflectance is a flat surface's at normal incidence, and the colour is that of its mirror reflection in daylight. They and ε are means over polarisations. The film is free-standing and has that mean ε, and the sunlight is AM1.5G. The sphere is far smaller than the wavelength, and a value for a range is a mean over photon energy. The dip is the lowest clear local minimum from 390 to 750 nm, and its place is only rough.", "The lowest plasmon is taken as the first energy at which ε₁ rises through zero with an ε₂ under 2, or under 5 if that zero is sharp. The strongest peak of energy loss can lie far higher. Over 8 eV ε₁ often grazes zero, so the plasmon can be many eV wide, and another zero could have counted. Its energy hasn't been tested against measurement."], "structure": {"cell": {"a": 2.981, "b": 10.951, "c": 8.192}, "sites": [["Ti", "4c", 0, 0.0487, 0.25], ["Ti", "8f", 0, 0.3745, 0.0544], ["Rh", "4c", 0, 0.7446, 0.25], ["N", "4a", 0, 0, 0]], "relaxed_in": "r²SCAN", "starting_structure": "a calculated one from the Alexandria database"}, "values": {"unscreened_plasma_energy_of_free_electrons_eV": 2.6, "least_unscreened_plasma_energy_over_polarisations_eV": 1.99, "polarisation_of_plasmon_and_onset": "along c", "lowest_plasmon_eV": 14.59, "interband_onset_eV": null, "reflectance_percent": {"450 nm": 46, "550 nm": 54, "633 nm": 56, "650 nm": 55}, "permittivity_at_633_nm": {"ε1": 2.0, "ε2": 25}, "dip_in_reflectance": {"wavelength_nm": 440, "reflectance_percent": 46}, "interband_ε2": {"0.5 eV": 63, "0.75 eV": 57, "1 eV": 45, "1.25 eV": 40, "1.5 eV": 29, "2 eV": 24, "3 eV": 15, "5 eV": 8.7}, "colour_CIELAB": {"L*": 78, "a*": 0, "b*": 7, "C*": 7}, "sunlight_absorbed_by_an_opaque_piece_percent": 42, "daylight_through_a_10_nm_film_percent": 22, "width_of_hyperbolic_range_eV": 0.0, "absorption_of_a_small_sphere_in_water_um2_per_um3": {"400 to 700 nm": 13, "700 to 1350 nm": 4.3}, "mean_interband_ε2_from_800_to_2500_nm": 46}, "ground_state": {"method": "r²SCAN", "program": "dft", "energy_above_hull_meV_per_atom": 0, "magnetic_order": "none"}, "notes_on_the_results": {"notes": ["The free electrons' plasma energy is 2.60 eV (2.8 along a, 2.0 along b and 2.9 along c). The plasmon is given for light polarised along c, where the crystal conducts best. That polarisation's ε₁ first rises through zero at 0.32 eV, but with an ε₂ of 68 that is too damped to count as a plasmon. The lowest zero that is sharp, or has little loss, is the plasmon at 14.59 eV.", "Up to 8 eV, the mean ε₂ of the transitions between bands has a local peak of 63 at 0.5 eV. For light polarised along c, the ε₂ of the transitions between bands is already over 1 at 0.3 eV, the lowest energy that is looked at, so no onset is given. A clear window, in which it stays under 1 just above the plasmon, is looked for only where the plasmon lies under 5 eV.", "At 633 nm, by axis, ε is −0.15 + 26i along a, 5.5 + 28i along b and 0.51 + 20i along c. Depending on the polarisation, it reflects 58% along a, 56% along b and 53% along c, a contrast of 5 points.", "The absorption of a small sphere of it in water has no strong, clear peak between 0.5 and 5 eV, but rises to 60 μm² per μm³ by 5 eV. The sphere's plasmon needs ε₁ near −3.5 and a small ε₂.", "From 1.96 eV to 3.86 eV, ε₁ is negative for one polarisation and positive for another, and that is the widest of several such stretches. But to count as hyperbolic it has to be larger in size than ε₂ in both, and no such range is 0.05 eV wide. Within that stretch it comes nearest at 3.56 eV, where ε is −3.4 + 15i along a, 1.9 + 18i along b and 4.6 + 19i along c."]}, "run_times": {"this_property": ["r²SCAN single point with independent-particle optics (10 atoms, 432 k-points, 83 empty bands): 31 min on 4 vCPUs (AMD EPYC)."]}}